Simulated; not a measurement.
{"formula": "Au5Sn", "space_group": "Cmmm", "property": "optical response and colour of a metal", "method": {"name": "r²SCAN", "program": "dft", "known_error": "In our tests on 21 metals, its reflectance near 633 nm missed the measured one by 4 percentage points in the median, but by 19 to 28 in copper, TiN and AuAl₂, and in an earlier test by 38 in VN."}, "notes": ["The spectrum is that of independent particles, without local fields or spin–orbit coupling. The free electrons' damping isn't calculated, but taken as 0.1 eV. The transitions between bands are smeared by 0.1 eV, and their lifetimes, which would smooth peaks and dips, are left out.", "A reflectance is a flat surface's at normal incidence, and the colour is that of its mirror reflection in daylight. They and ε are means over polarisations. The film is free-standing and has that mean ε, and the sunlight is AM1.5G. The sphere is far smaller than the wavelength, and a value for a range is a mean over photon energy.", "r²SCAN puts the filled d bands of Au too high, so any transitions from them begin too low, in a true metal by some tenths of an eV.", "The lowest plasmon is taken as the first energy at which ε₁ rises through zero with an ε₂ under 2, or under 5 if that zero is sharp."], "values": {"unscreened_plasma_energy_of_free_electrons_eV": 6.97, "least_unscreened_plasma_energy_over_polarisations_eV": 6.4, "polarisation_of_plasmon_and_onset": "along a", "lowest_plasmon_eV": null, "interband_onset_eV": null, "reflectance_percent": {"450 nm": 60, "550 nm": 74, "633 nm": 76, "650 nm": 76}, "permittivity_at_633_nm": {"ε1": -18, "ε2": 15}, "interband_ε2": {"0.5 eV": 87, "0.75 eV": 47, "1 eV": 50, "1.25 eV": 29, "1.5 eV": 20, "2 eV": 13, "3 eV": 7.3, "5 eV": 5.5}, "plasmonic_quality_−ε1/ε2_at_633_nm": 1.2, "colour_CIELAB": {"L*": 88, "a*": -1, "b*": 10, "C*": 10}, "sunlight_absorbed_by_an_opaque_piece_percent": 24, "daylight_through_a_10_nm_film_percent": 30, "width_of_hyperbolic_range_eV": 0.0, "absorption_of_a_small_sphere_in_water_um2_per_um3": {"400 to 700 nm": 22, "700 to 1350 nm": 2.6}, "mean_interband_ε2_from_800_to_2500_nm": 43}, "structure": {"cell": {"a": 4.275, "b": 12.351, "c": 4.195}, "sites": [["Au", "2a", 0, 0, 0], ["Au", "4i", 0, 0.3293, 0], ["Au", "4j", 0, 0.166, 0.5], ["Sn", "2c", 0.5, 0, 0.5]], "relaxed_in": "r²SCAN", "starting_structure": "a calculated one from the Alexandria database"}, "ground_state": {"method": "r²SCAN", "program": "dft", "energy_above_hull_meV_per_atom": 60, "magnetic_order": "none"}, "notes_on_the_results": {"notes": ["The free electrons' plasma energy is 6.97 eV (7.7 along a, 6.4 along b and 6.8 along c). The plasmon is given for light polarised along a, where the crystal conducts best. That polarisation's ε₁ first rises through zero at 5.22 eV, but with an ε₂ of 5.3 that is too damped to count as a plasmon. That polarisation has no plasmon up to 23 eV.", "For light polarised along a, the ε₂ of the transitions between bands is already over 1 at 0.3 eV, the lowest energy that is looked at, so no onset is given.", "The absorption of a small sphere of it in water has no strong, clear peak between 0.5 and 5 eV, but rises to 72 μm² per μm³ by 5 eV. The sphere's plasmon needs ε₁ near −3.5 and a small ε₂.", "From 5.23 eV to 6.07 eV, ε₁ is negative for one polarisation and positive for another, and that is the widest of several such stretches. But to count as hyperbolic it has to be larger in size than ε₂ in both, and no such range is 0.05 eV wide. Within that stretch it comes nearest at 5.52 eV, where ε is 0.25 + 5.5i along a, −0.40 + 5.6i along b and −0.09 + 5.7i along c.", "The remaining notes are on the crystal's structure and ground state.", "Another structure of this formula, a measured one (COD 1510571) in space group R32, lies 23 meV per atom below the crystal."]}, "run_times": {"this_property": ["r²SCAN single point with independent-particle optics (6 atoms, 540 k-points, 270-point k-mesh for the optics, 89 bands, k·p interpolation between the k-points): 74 s on 4 vCPUs (Intel Xeon)."]}}